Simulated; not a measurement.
{"formula": "C10H11NTe", "space_group": "P-1", "property": "band gap", "method": {"name": "HSE06, without phonons or spin–orbit coupling, but for the values that name the coupling", "program": "dft", "known_error": ""}, "notes": ["HSE06's band edges were sought on its k-mesh, at points where the ground state's bands lie at or near their edges, and where its own levels pointed to a narrower gap. So a place that symmetry doesn't fix is usually taken from those bands, and is only rough.", "The change that spin–orbit coupling makes to the gap is from HSE06 made self-consistent with it.", "Coordinates of k are in the reciprocal axes of the conventional cell."], "structure": {"cell": {"a": 7.499, "b": 8.345, "c": 9.141, "alpha": 66.02, "beta": 66.24, "gamma": 83.54}, "sites": [["C", "2i", 0.0598, 0.1683, 0.1937], ["C", "2i", 0.0867, 0.6148, 0.19], ["C", "2i", 0.1196, 0.344, 0.1423], ["C", "2i", 0.1431, 0.648, 0.5955], ["C", "2i", 0.1535, 0.0782, 0.088], ["C", "2i", 0.2746, 0.4257, 0.9788], ["C", "2i", 0.2934, 0.2301, 0.4697], ["C", "2i", 0.3096, 0.158, 0.9286], ["C", "2i", 0.3498, 0.1482, 0.5856], ["C", "2i", 0.3674, 0.3332, 0.8753], ["H", "2i", -0.0002, 0.6599, 0.2924], ["H", "2i", 0.0607, 0.8989, 0.684], ["H", "2i", 0.061, 0.6964, 0.0724], ["H", "2i", 0.1132, 0.7676, 0.5007], ["H", "2i", 0.1017, 0.9443, 0.1308], ["H", "2i", 0.2, 0.5544, 0.5349], ["H", "2i", 0.2415, 0.6342, 0.1607], ["H", "2i", 0.2569, 0.6825, 0.626], ["H", "2i", 0.237, 0.3022, 0.3722], ["H", "2i", 0.3221, 0.5618, 0.9322], ["H", "2i", 0.4849, 0.4, 0.7499], ["N", "2i", 0.0323, 0.4309, 0.2497], ["Te", "2i", 0.4564, 0.0155, 0.7724]], "relaxed_in": "r²SCAN+rVV10", "starting_structure": "a measured one from the Crystallography Open Database"}, "values": {"band_gap_eV": 3.77, "gap_type": "indirect", "valence_top_at": "zone-boundary point k = (0, 0, 0.5)", "conduction_bottom_at": "near k = (0.29, 0.44, 0.66)", "least_direct_gap_eV": 3.82, "least_direct_gap_at": "near k = (0.15, 0.33, 0.59)", "band_gap_with_spin_orbit_eV": 3.78, "least_direct_gap_with_spin_orbit_eV": 3.82}, "ground_state": {"method": "r²SCAN+rVV10", "program": "dft", "energy_above_hull_meV_per_atom": 292, "band_gap_eV": 3.02, "band_gap_with_spin_orbit_eV": 3.02, "magnetic_order": "none"}, "notes_on_the_results": {"notes": ["The remaining notes are on the crystal's structure and ground state.", "Its volume ends 8% smaller than in the measured structure from which it began. The calculation leaves out thermal and zero-point expansion."]}, "run_times": {"this_property": ["HSE06 single point with band energies, 2 runs (46 atoms): 23 s (8 k-points, bands at 2 k-points) and 49 s (12 k-points, bands at 6 k-points) on 16 vCPUs (Intel Xeon).", "HSE06+SOC single point with band energies (46 atoms, 8 k-points, bands at 2 k-points): 2.0 min on 32 vCPUs (Intel Xeon).", "Together these used 85 vCPU-minutes."]}}